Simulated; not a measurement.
{"formula": "K3LiMg2Cl8", "space_group": "P-3m1", "property": "refractive index and optical absorption", "method": {"name": "r²SCAN+rVV10 by independent particles, moved to HSE06's gap, without excitons, local fields, phonons or spin–orbit coupling", "program": "dft", "known_error": "In our tests on 54 crystals with direct gaps over 1.2 eV, it missed the refractive index measured below the gap by 3% on average, while Abbe numbers were about a quarter too high, and absorption near the edge was often only half the measured."}, "notes": ["The onsets rest on HSE06's gap, which is too narrow in such halides, and leave out excitons, which lower a real edge and so take back part of that error. In our tests on five, that gap lay from 1.5 eV under the measured edge of absorption to 0.3 above it.", "The remaining notes are on the crystal's structure and ground state.", "The gap of a halide in r²SCAN+rVV10 is typically 25 to 35% too narrow, by our tests."], "structure": {"cell": {"a": 7.001, "c": 8.806}, "sites": [["K", "1a", 0, 0, 0], ["K", "2d", "1/3", "2/3", 0.3909], ["Li", "1b", 0, 0, 0.5], ["Mg", "2d", "1/3", "2/3", 0.7989], ["Cl", "2d", "1/3", "2/3", 0.0567], ["Cl", "6i", 0.162, 0.838, 0.6805]], "relaxed_in": "r²SCAN+rVV10", "starting_structure": "a calculated one from the Alexandria database"}, "values": {"refractive_index_at_long_wavelengths": 1.59, "electronic_permittivity": 2.53, "refractive_index_at_589_nm": 1.61, "refractive_index_at_589_nm_by_polarisation": {"across c": 1.6, "along c": 1.62}, "birefringence_at_long_wavelengths": 0.016, "birefringence_at_589_nm": 0.016, "abbe_number": 50, "onset_of_direct_absorption_at_1_per_μm_eV": 6.52, "onset_above_band_gap_eV": 0.21, "onset_of_direct_absorption_at_10_per_μm_eV": 7.29, "direct_absorption_at_589_nm_per_μm": 0, "efficiency_of_an_ideal_solar_cell_0.5_μm_thick_by_direct_absorption_percent": 0.0}, "ground_state": {"method": "r²SCAN+rVV10", "program": "dft", "energy_above_hull_meV_per_atom": 78, "magnetic_order": "none"}, "notes_on_the_results": {"notes": ["Every transition is moved up by 0.71 eV, which makes the least direct gap 6.31 eV, as in HSE06. That is also its band gap.", "The transition across r²SCAN+rVV10's least direct gap, at Γ, is forbidden or nearly so: its Kane energy 2|p|²/m is under 0.01 eV. The first transition at that point whose mean Kane energy is 1 eV or more lies 0.19 eV higher.", "Some polarisation reaches 1 per μm at 6.50 eV, and at 7.03 eV all of them do, a spread of 0.52 eV. By axis, it is first reached at 6.50 eV across c and 7.03 eV along c.", "Up to 13 eV, the mean ε₂, smoothed by 0.1 eV, has peaks of 4.2 at 10.9 eV and 3.1 at 12.5 eV."]}, "run_times": {"this_property": ["HSE06 single point with band energies (14 atoms, 18 k-points, bands at 2 k-points): 18 s on 16 vCPUs (Intel Xeon).", "r²SCAN+rVV10 single point with independent-particle optics (14 atoms, 4×4×4 k-mesh, 126 bands, k·p interpolation between the k-points): 60 s on 4 vCPUs (Intel Xeon).", "r²SCAN+rVV10 single point with independent-particle optics (14 atoms, 4×4×4 k-mesh, 1 k-point for the optics, 43 empty bands): 31 s on 4 vCPUs (Intel Xeon).", "Together these used 11 vCPU-minutes."]}}